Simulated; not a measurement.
{"formula": "MgZnSe2", "space_group": "P-4m2", "property": "point defect", "of": {"defect": "Fe on Mg's site"}, "method": {"name": "r²SCAN+rVV10 supercell at one k-point, searched from several starting structures in PBEsol, corrected for its size, and set against HSE06's band edges, with the energies of the states that are stable or nearly so from a larger supercell of 96 atoms", "program": "VASP 6.6.1, with our DFT code for the band edges and the permittivity, and pydefect 0.10.1 for the correction", "known_error": "Twenty-nine levels of Ti to Cu, nearly all in tetrahedral semiconductors, were 0.2 eV from measured ones on average, but both in gaps of over 3.5 eV were 0.8 too high; formation energies were 0.5 eV off for Schottky and Frenkel pairs, nearly all in halides, and a like calculation of neutral oxygen vacancies was 0.8 eV off; those tests had no larger supercell."}, "notes": ["Charges from +4 to −2 were calculated, in a supercell of 48 atoms whose images lie 10.8 Å apart. There, at one mean-value k-point, away from Γ, VASP relaxed 32 defect structures with PBEsol, and then, with r²SCAN+rVV10, the best at each charge that the defect held. A relaxation stops, often at its first step in the second functional, once it is predicted to gain under 4 meV more in the first or 8 meV in the second, and that gain is counted. One that runs out of steps may have up to 50 meV left. The size correction (after Kumagai and Oba) uses a static permittivity of 7.8 to 8.1 by axis.", "Where Fe has a partly filled d or f shell, its levels are less sure, since r²SCAN misplaces such a shell.", "The remaining notes are on the crystal's structure and ground state.", "The gap in r²SCAN+rVV10 is typically 20 to 30% too narrow, by our tests."], "caution": "Some of these results are doubtful; see the notes after them.", "values": {"host_band_gap_eV": 2.94, "stable_charges": [1, 0, -1], "transition_levels": [{"charges": "+1/0", "above_valence_band_eV": 1.06, "below_conduction_band_eV": 1.88}, {"charges": "0/-1", "above_valence_band_eV": 2.88, "below_conduction_band_eV": 0.06}], "formation_energy_with_fermi_level_at_valence_band_top_eV": {"+2": -0.12, "+1": -0.8, "0": 0.26, "-1": 3.14}, "formation_energy_with_fermi_level_in_mid_gap_eV": 0.26, "growth_for_these_energies": {"favours_the_defect": "most", "chemical_potentials_from_elements_at_0_K_eV": {"Fe": 0.0, "Mg": -2.18}, "in_equilibrium_with": ["the phases into which the crystal would decompose, in its place", "solid ZnSe from the Materials Project", "solid FeSe from the Materials Project"]}, "unpaired_electrons": {"+1": 5, "0": 4, "-1": 3}, "capture_of_a_carrier": {"charge_before": 1, "captures": "electron", "zero_phonon_line_eV": 1.88, "relaxation_energy_eV": 0.27, "mean_phonon_energy_meV": 27, "huang_rhys_factor": 10.1, "classical_barrier_to_nonradiative_capture_eV": 2.41, "emission_peak_if_radiative_eV": 1.61, "emission_width_at_300_K_eV": 0.29}}, "structure": {"cell": {"a": 4.08, "c": 5.817}, "sites": [["Mg", "1a", 0, 0, 0], ["Zn", "1c", 0.5, 0.5, 0.5], ["Se", "2g", 0, 0.5, 0.2629]], "relaxed_in": "r²SCAN+rVV10", "starting_structure": "an ordered model of a disordered alloy, made by putting other elements into a structure from the Materials Project or the Crystallography Open Database and relaxing it with the learned potential PET-OMat"}, "ground_state": {"method": "r²SCAN+rVV10", "program": "our DFT code", "energy_above_hull_meV_per_atom": 30, "magnetic_order": "none"}, "notes_on_the_results": {"notes": ["Aligned by the mean electrostatic potential, HSE06's valence-band top lies 0.34 eV below r²SCAN+rVV10's, and its conduction-band bottom 0.18 eV above r²SCAN+rVV10's, whose gap is 2.42 eV with the supercell's settings. Unless it is said below, a deep level stays put while those edges move, so its depth changes by that edge's shift.", "With r²SCAN+rVV10, VASP also relaxed the states that are stable or nearly so in a larger supercell, of 96 atoms whose images lie 14.2 Å apart, and corrected them likewise. That changed their energies by −0.01 eV at +1, 0.00 eV at 0 and −0.05 eV at −1. The results include those changes, while the structures, the relaxation that follows a capture and any other state's energy are the first cell's. Counting from the valence-band top, the first cell alone gave (+1/0) at 1.05 eV; (0/−1) at 2.93 eV.", "At a charge of 0, with four unpaired electrons and 94% of the atoms' spin on one Fe, it has 4 Se at 2.47 Å, where Mg had 4 Se at 2.55 Å. At a charge of −1, with three unpaired electrons and 98% of the atoms' spin on one Fe, it has 4 Se at 2.46 Å, where Mg had 4 Se at 2.55 Å. At a charge of +1, with five unpaired electrons and 85% of the atoms' spin on one Fe, it has 4 Se at 2.43 Å, where Mg had 4 Se at 2.55 Å.", "These energies put the crystal 30 meV per atom above its competing phases of other formulas, which is within the functional's error, so it is taken as level with them, which narrows the chemical potentials' range or fixes them.", "At a charge of +1 the defect can capture an electron from the conduction-band bottom, which frees 1.88 eV. The atoms then move, by 1.5 amu^½ Å in mass-weighted distance, and give 0.27 eV to phonons, so the emission peaks at 1.61 eV. Of that relaxation, 0.12 eV is the correction for the cell's size, mostly for the ions' polarisation beyond it. The motion and its forces are only those within the cell. By the forces that set off that motion, the phonons' mean energy is 27 meV, and so the Huang–Rhys factor is 10. That makes the band 0.20 eV wide at half its height in the cold, and 0.29 eV at 300 K. The two states' parabolas cross 2.4 eV up, which is the classical barrier to capture without light. Any error in HSE06's gap passes into these energies. Stiff modes rule the phonons' mean energy, so the Huang–Rhys factor is a lower bound. This isn't the light of a transition within Fe's own d or f shells, which wasn't calculated. In our tests in GaN, this method's emission peaks were 0.15 to 0.9 eV too low.", "With the Fermi level at the valence-band top, the formation energy is 0.81 eV at a charge of +3. By these runs that charge is never stable, and in a larger cell the defect may not keep it.", "With the Fermi level less than 0.80 eV above the valence-band top its energy is below zero, so it would form until it had pushed the Fermi level back.", "At a charge of +2, where it isn't stable, the last carriers may be the band's own, which only so small a cell holds near the defect. The level (0/−1) lies inside r²SCAN's own conduction band, and would leave the gap if it moved with that edge to HSE06's. The level (0/−1) lies so near the conduction-band bottom that the charge −1 may not be stable. An electron that might trap itself beside it wasn't sought. Only the nearest neighbours are listed, so longer bonds may be left out. HSE06 often makes so wide a gap too narrow, by a few tenths of an eV or, in the widest, by over 2 eV, so levels may lie further from one edge or both than is given, and one just inside the true gap may be missed. The edges' error also passes into the formation energies of charged states, and of those with a shallow or localised carrier.", "The remaining notes are on the crystal's structure and ground state.", "Another structure of this formula, one from Alexandria in space group Pna2_1, lies 6 meV per atom below the crystal."]}, "run_times": {"this_property": ["Our DFT code, r²SCAN single point, 2 runs (4 atoms): 5 s (96 k-points) and 6 s (392 k-points) on 4 vCPUs (AMD EPYC).", "Our DFT code, r²SCAN single point with band energies, 3 runs (4 atoms): from 4 s (96 k-points, bands at 3 k-points) to 8 s (96 k-points, bands at 78 k-points) on 4 vCPUs (AMD EPYC), summing to 17 s.", "Our DFT code, HSE06 single point with band energies (4 atoms, 108 k-points, bands at 1 k-point): 15 s on 16 vCPUs (AMD EPYC).", "Our DFT code, r²SCAN DFPT Γ-point phonons, permittivity and Born charges with their ground state (4 atoms, 150 k-points, further k-points of its own for the field's response): 31 s on 4 vCPUs (AMD EPYC).", "pydefect, finite-size charge corrections, 38 runs: 2 to 3 s each on 4 vCPUs, summing to 77 s.", "Its runs, timed or not, include those on the perfect crystal, and any on an element, but not those behind its hull of competing phases."]}}